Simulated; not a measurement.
{"formula": "TaCoNiZn", "space_group": "F-43m", "property": "relaxed structure and formation energy", "method": {"name": "r²SCAN", "program": "dft", "known_error": "On magnetic metals in our tests, it missed measured formation enthalpies by 0.08 eV per atom and volumes by 2% on average. Its competing phases and elements may have used any of our builds. Put on one zero, their energies agreed within 0.13 meV per atom in nine of ten, but about one magnetic run in fifty ended in another state."}, "notes": ["A learned potential took the relaxation's first steps, and DFT finished it. No distortion of lower symmetry was looked for, except any that an order of spins or orbitals brings, so the crystal may be unstable against one.", "The values with spin–orbit coupling rest on a further run, with no atom moved and the spins started along c. All the others leave it out.", "The hull is built from a list of measured and predicted phases of these elements, in the same method. Most of those were relaxed by a learned potential and then loosely by DFT, which in a few left the potential's cell as it was.", "In our tests the cohesive energies of 22 transition metals missed by 0.4 eV per atom on average, and a compound carries its elements' errors in proportion.", "The states at the Fermi level are averaged over about 0.1 eV.", "Our list of phases has no other structure of this formula, so none was compared.", "r²SCAN puts the magnetic metals Cr, Fe and Co too low in energy beside many of their compounds, so one that has been made can seem unstable, most of all where that element is among its competing phases. In our tests, the formation energies of CoSb, Co₂P, Zr₂Co, HfCo₂, FeGe, FeSi and Cr₃Si lay about 0.1 to 0.2 eV per atom above measured ones, but those of Pt's alloys with Cr or Fe (CrPt₃, FePt, FePt₃ and Fe₃Pt) lay about as far below.", "r²SCAN can give a metal moments that are too large, or that the real one lacks, and can choose the wrong order."], "structure": {"cell": {"a": 5.916}, "sites": [["Ta", "4a", 0, 0, 0], ["Co", "4c", 0.25, 0.25, 0.25], ["Ni", "4d", 0.75, 0.75, 0.75], ["Zn", "4b", 0.5, 0.5, 0.5]], "relaxed_in": "r²SCAN", "before_relaxation": {"source": "a calculated one from the Open Quantum Materials Database", "space_group": "F-43m", "cell": {"a": 5.93}, "sites": [["Ta", "4a", 0, 0, 0], ["Co", "4c", 0.25, 0.25, 0.25], ["Ni", "4d", 0.75, 0.75, 0.75], ["Zn", "4b", 0.5, 0.5, 0.5]]}}, "values": {"formation_energy_eV_per_atom": -0.237, "energy_above_hull_meV_per_atom": 11, "cohesive_energy_eV_per_atom": 4.94, "band_gap_eV": 0.0, "states_at_fermi_level_per_eV_per_atom": 0.2, "unenhanced_sommerfeld_coefficient_mJ_per_K2_per_mol_of_atoms": 0.48, "density_g_per_cm3": 11.68, "volume_Å3_per_atom": 12.94, "magnetic_order": "ferromagnetic", "kind_of_order_is_decided_in_this_method": true, "net_moment_μB_per_formula_unit": 1.99, "formation_energy_with_spin_orbit_eV_per_atom": -0.237, "band_gap_with_spin_orbit_eV": 0.0, "states_at_fermi_level_with_spin_orbit_per_eV_per_atom": 0.22, "dimensions_of_bonding": 3, "is_polar": false, "nearest_neighbours_Å": {"Co–Zn": 2.56, "Ta–Co": 2.56, "Ta–Ni": 2.56}, "neighbours": {"Ta": "4 Co at 2.56 Å, 4 Ni at 2.56 Å and 6 Zn at 2.96 Å", "Co": "4 Ta at 2.56 Å, 4 Zn at 2.56 Å and 6 Ni at 2.96 Å", "Ni": "4 Ta at 2.56 Å, 4 Zn at 2.56 Å and 6 Co at 2.96 Å", "Zn": "4 Co at 2.56 Å, 4 Ni at 2.56 Å and 6 Ta at 2.96 Å"}, "lowest_mixture_of_other_formulas": [{"formula": "TaCo2Zn", "space_group": "Fm-3m", "share_of_atoms": 0.5, "formation_energy_eV_per_atom": -0.216, "structure_is_from": "the Materials Project"}, {"formula": "TaNi3", "space_group": "I4/mmm", "share_of_atoms": 0.25, "formation_energy_eV_per_atom": -0.341, "structure_is_from": "the Materials Project"}, {"formula": "TaZn2", "space_group": "P6_3/mmc", "share_of_atoms": 0.15, "formation_energy_eV_per_atom": -0.16, "structure_is_from": "the Materials Project"}, {"formula": "TaNi5Zn2", "space_group": "I4/mmm", "share_of_atoms": 0.1, "formation_energy_eV_per_atom": -0.304, "structure_is_from": "Alexandria"}], "energy_above_that_mixture_meV_per_atom": 11}, "notes_on_the_results": {"notes": ["The formation energy is relative to bcc Ta, ferromagnetic fcc Co (lower in r²SCAN than its usual form), ferromagnetic fcc Ni and hcp Zn.", "Its electrons could fill whole bands, but these overlap the next by at least 1.35 eV."]}, "run_times": {"relaxation_and_ground_state": ["The learned potential PET-OMat, first guess at the structure, which DFT may not use (4 atoms): 12 s on 4 vCPUs (AMD EPYC).", "r²SCAN single point, 8 runs: from 4 s (4 atoms, 1,024 k-points, light settings) to 32 s (8 atoms, 512 k-points, spin-polarised, light settings) on 4 vCPUs, summing to 2.0 min.", "r²SCAN single point, 3 runs (spin-polarised): from 22 s (16 atoms, 256 k-points, light settings) to 55 s (16 atoms, 1,024 k-points) on 16 vCPUs, summing to 1.7 min.", "r²SCAN relaxation (4 atoms, 9×9×9 k-mesh, spin-polarised, 4 steps): 12 s on 4 vCPUs (AMD EPYC).", "r²SCAN relaxation, 3 runs (spin-polarised): from 14 s (4 atoms, 16×16×16 k-mesh, 4 steps) to 37 s (8 atoms, 2,048 k-points, 4 steps) on 16 vCPUs (AMD EPYC), summing to 79 s.", "r²SCAN single point with band energies, 2 runs (4 atoms, 16×16×16 k-mesh, spin-polarised): 28 s (bands at 5 k-points) and 33 s (bands at 145 k-points) on 4 vCPUs (Intel Xeon).", "r²SCAN single point with density of states (4 atoms, 14×14×14 k-mesh, spin-polarised): 19 s on 4 vCPUs (AMD EPYC).", "r²SCAN+SOC single point with density of states (4 atoms, 14×14×14 k-mesh): 42 s on 16 vCPUs (Intel Xeon).", "Together these used 75 vCPU-minutes."]}}